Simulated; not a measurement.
{"formula": "MgV2Se4", "space_group": "C2/m", "property": "band gap", "method": {"name": "HSE06, without phonons or spin–orbit coupling", "program": "dft", "known_error": "In our tests on 44 magnetic insulators of 3d metals, HSE06 missed the measured gap, mostly an edge of absorption, by 0.7 eV on average, and was usually too wide."}, "notes": ["The least direct gap is taken within one spin.", "HSE06 can open a false gap in a magnetic chalcogenide, pnictide or intermetallic compound of V, Cr, Fe, Co or Ni that is really a metal, or make a real gap far too wide: in one of our tests three times the measured one.", "Coordinates of k are in the reciprocal axes of the conventional cell.", "The remaining notes are on the crystal's structure and ground state.", "r²SCAN can choose the wrong magnetic order, or give one to a crystal that really has none."], "caution": "Some of these results are doubtful; see the notes after them.", "structure": {"cell": {"a": 13.699, "b": 3.697, "c": 6.237, "beta": 114.32}, "sites": [["Mg", "2a", 0, 0, 0], ["V", "4i", 0.2555, 0, 0.2953], ["Se", "4i", 0.1223, 0, 0.4679], ["Se", "4i", 0.3565, 0, 0.0115]], "relaxed_in": "r²SCAN", "starting_structure": "a calculated one from the Alexandria database"}, "values": {"band_gap_eV": 1.38, "gap_type": "indirect", "valence_top_at": "Γ", "conduction_bottom_at": "zone-boundary point k = (0, 0, 0.5)", "least_direct_gap_eV": 1.46, "least_direct_gap_at": "zone-boundary point k = (1, 0, 0)"}, "ground_state": {"method": "r²SCAN", "program": "dft", "energy_above_hull_meV_per_atom": 11, "band_gap_eV": 0.43, "magnetic_order": "ferromagnetic"}, "notes_on_the_results": {"notes": ["Both edges belong to the majority spin.", "HSE06's state is the lower of two that were found with the d or f orbitals filled differently, by 6 meV per atom."]}, "run_times": {"this_property": ["HSE06 single point with band energies, 2 runs (7 atoms, 48 k-points, bands at 11 k-points, spin-polarised): 32 to 43 s each on 16 vCPUs (AMD EPYC).", "PBEsol+U single point, 6 runs (7 atoms, 16 k-points, spin-polarised): 6 to 9 s each on 4 vCPUs (AMD EPYC), summing to 43 s.", "PBEsol+U search for the lowest filling of the orbitals (7 atoms, 16 k-points, spin-polarised, light settings): 54 s on 4 vCPUs (AMD EPYC).", "Together these used 26 vCPU-minutes."]}}